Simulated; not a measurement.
{"formula": "BaAg2ZrF8", "space_group": "P2/m", "property": "elastic stiffness", "method": {"name": "r²SCAN, from the stresses under strains of about 1% with the atoms relaxed, at 0 K", "program": "dft", "known_error": "In our tests of r²SCAN on semiconductors and insulators without moments, the bulk modulus was typically 6% from the measured one (167 crystals), and the shear modulus 4%, mostly too high (57)."}, "notes": ["The constants are the independent ones, in Voigt's notation, with x along a and y in the plane of a and b.", "The first three moduli are a polycrystal's, as Hill's means of Reuss's and Voigt's bounds, and they give the sound speeds and the Debye temperature. The hydrostatic bulk modulus is a single crystal's, in the limit of zero pressure. The minimum conductivity is Cahill's estimate of what vibrations alone would carry in the same solid fully disordered, at high temperature, and isn't the crystal's.", "An elastically stable crystal can still have unstable vibrations.", "The remaining notes are on the crystal's structure and ground state.", "r²SCAN puts Cu's and Ag's filled d levels too high, so such a compound's gap is typically 1 to 2 eV too narrow, and can close."], "caution": "Some of these results are doubtful; see the notes after them.", "values": {"bulk_modulus_GPa": 40.9, "shear_modulus_GPa": 13.8, "young_modulus_GPa": 37.3, "poisson_ratio": 0.35, "elastically_stable": true, "elastic_constants_GPa": {"C11": 50.2, "C12": 34.7, "C13": 29.1, "C22": 114, "C23": 36.1, "C33": 64.8, "C44": 9.5, "C55": 12.8, "C66": 13.2, "C15": -7.9, "C25": -7.1, "C35": -13.0, "C46": -3.5}, "density_g_per_cm3": 5.1, "hydrostatic_bulk_modulus_GPa": 34.2, "bulk_modulus_bounds_GPa": [34.2, 47.6], "shear_modulus_bounds_GPa": [12.0, 15.7], "universal_anisotropy_index": 1.9, "bulk_over_shear_modulus": 2.96, "young_moduli_along_x_y_z_GPa": [33.1, 84.3, 39.4], "linear_compressibilities_along_x_y_z_per_TPa": [15.3, 1.68, 12.2], "longitudinal_sound_speed_km_per_s": 3.41, "transverse_sound_speed_km_per_s": 1.65, "mean_sound_speed_km_per_s": 1.85, "debye_temperature_K": 218, "minimum_lattice_thermal_conductivity_W_per_m_K": 0.58}, "structure": {"cell": {"a": 4.416, "b": 7.892, "c": 5.602, "beta": 95.54}, "sites": [["Ag", "2i", 0, 0.247, 0], ["Ba", "1g", 0.5, 0, 0.5], ["Zr", "1h", 0.5, 0.5, 0.5], ["F", "2m", 0.0205, 0, 0.7549], ["F", "2n", 0.1058, 0.5, 0.284], ["F", "4o", 0.399, 0.3045, 0.7149]], "relaxed_in": "r²SCAN", "starting_structure": "a calculated one from the Alexandria database"}, "ground_state": {"method": "r²SCAN", "program": "dft", "energy_above_hull_meV_per_atom": 98, "magnetic_order": "none"}, "notes_on_the_results": {"notes": ["The crystal is so anisotropic that its polycrystal's bulk modulus, and what follows from that, is only a rough guide."]}, "run_times": {"this_property": ["r²SCAN relaxation in a fixed cell for the elastic constants, 9 runs (12 atoms, 108 k-points): from 8 s (1 step) to 51 s (4 steps) on 16 vCPUs, summing to 3.0 min."]}}